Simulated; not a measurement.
{"formula": "Zr6TaIn5", "space_group": "Cmmm", "property": "plasma frequency and Fermi velocity", "method": {"name": "r²SCAN", "program": "The DFT code and BoltzTraP2 26.3.1", "known_error": "In our tests on 28 metals, its plasma frequencies missed the measured ones by 13% in the median and were mostly too high, most of all in the magnets Fe and FeSn, at 1.7 and 2.6 times the measured."}, "notes": ["BoltzTraP2 interpolated the bands from 2502 irreducible k-points. The sums over the Fermi surface are at 300 K, without spin–orbit coupling. The plasma frequency is Drude's, unscreened. All electrons are taken to have one mean free path λ, which isn't calculated. Correlations that make electrons heavier are left out."], "values": {"plasma_frequency_eV": 2.55, "rms_fermi_velocity_1e5_m_per_s": 2.97, "resistivity_times_mean_free_path_1e-16_ohm_m2": 24.4, "lowest_plasma_frequency_eV": 2.16, "highest_plasma_frequency_eV": 2.77, "resistivity_times_mean_free_path_along_best_axis_1e-16_ohm_m2": 21.1, "resistivity_times_mean_free_path_along_worst_axis_1e-16_ohm_m2": 33.5}, "structure": {"cell": {"a": 4.506, "b": 13.812, "c": 8.384}, "sites": [["Zr", "4k", 0, 0, 0.2415], ["Zr", "8n", 0, 0.3349, 0.241], ["Ta", "2b", 0.5, 0, 0], ["In", "2c", 0.5, 0, 0.5], ["In", "4i", 0, 0.1602, 0], ["In", "4j", 0, 0.1689, 0.5]], "relaxed_in": "r²SCAN", "starting_structure": "a calculated one from the Alexandria database"}, "ground_state": {"method": "r²SCAN", "program": "dft", "energy_above_hull_meV_per_atom": 51, "magnetic_order": "none"}, "notes_on_the_results": {"notes": ["The plasma frequency is 2.77 eV along b, 2.69 along a and 2.16 along c, with a root mean square of 2.55. On their own k-mesh, these sums have 0.61 states per eV and atom at the Fermi level.", "The resistivity times λ is 21.1 × 10⁻¹⁶ Ω m² along b, 21.8 along a and 33.5 along c, with a harmonic mean of 24.4."]}, "run_times": {"this_property": ["r²SCAN single point with band energies, 10 runs (12 atoms, 162 k-points): from 8 s (bands at 60 k-points) to 51 s (bands at 1,251 k-points) on 16 vCPUs (AMD EPYC), summing to 4.7 min.", "BoltzTraP2, band interpolation and Boltzmann transport, 5 runs (12 atoms, 8 bands): from 3 s (168 irreducible k-points) to 53 s (2,502 irreducible k-points) on 4 vCPUs (AMD EPYC), summing to 72 s.", "Together these used 80 vCPU-minutes."]}}